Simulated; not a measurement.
{"formula": "RbFeMo2O8", "space_group": "P-3m1", "property": "the optical frequencies, with the atoms that move in each", "method": {"name": "lattice dynamics at Γ, starting from the crystal as relaxed in PBEsol", "program": "our DFT code", "run_in": "PBEsol", "as_run": ["Our DFT code calculated the vibrations at Γ by perturbation theory in PBEsol, for the relaxed crystal, in its magnetic order and averaged over that order's domains."], "in_general": "The harmonic frequencies at the zone centre of the primitive cell are calculated in the ground state's own method and magnetic order, for a metal or an insulator. They leave out the longitudinal shift, anharmonicity and the rest of the zone, so they can't show that a crystal is stable. Against 15 or more crystals' measurements, r²SCAN's and HSE06's highest frequency was typically 2 or 3% off, more if soft. Our DFT code gives the force constants, or VASP the forces on displaced atoms, from which our own scripts take them. The scripts impose the crystal's symmetry and the acoustic sum rule, and find the modes."}, "notes": ["Our DFT code calculated the vibrations at Γ by perturbation theory in PBEsol, for the relaxed crystal, in its magnetic order and averaged over that order's domains."], "caution": "Some of these results are doubtful; see the notes after them.", "structure": {"cell": {"a": 5.692, "c": 7.459}, "sites": [["Rb", "1a", 0, 0, 0], ["Fe", "1b", 0, 0, 0.5], ["Mo", "2d", "1/3", "2/3", 0.2688], ["O", "2d", "1/3", "2/3", 0.0375], ["O", "6i", 0.1615, 0.8385, 0.3425]], "relaxed_in": "PBEsol", "starting_structure": "a calculated one from the Materials Project"}, "values": {"lowest_optical_vibration_at_Γ_in_cm⁻¹": 19, "highest_vibration_at_Γ_without_the_longitudinal_shift_in_cm⁻¹": 946}, "notes_on_the_results": {"notes": ["Optical vibrations at Γ in cm⁻¹, each with the element that has the largest share of its kinetic energy: 19 (100% O), 54 (×2, 79% Rb), 54 (×2, 74% O), 97 (80% Rb), 126 (100% O), 136 (×2, 94% O), 136 (×2, 69% O), 150 (76% Mo), 212 (×2, 77% Fe), 250 (56% Fe), 285 (×2, 96% O), 326 (×2, 93% O), 333 (×2, 85% O), 344 (64% O), 350 (95% O), 353 (×2, 74% O), 739 (×2, 78% O), 769 (×2, 79% O), 862 (84% O), 930 (83% O), 944 (96% O), 946 (98% O). In a polar crystal these are the transverse frequencies.", "The lowest frequency is too near zero to tell whether the crystal would distort, since for such a vibration a real one under 20 cm⁻¹ can't be told from an imaginary one.", "Each element's frequency in cm⁻¹, if one of its atoms moved in every primitive cell, all in step, with the other atoms held, as a root mean square over sites and directions: Rb 69, Fe 234, Mo 401 and O 496. The root mean square of all the frequencies at Γ, with the three acoustic ones as zero, is 442 cm⁻¹."], "on_the_method": {"caveats": ["The lowest frequency is too near zero to tell whether the crystal would distort, since for such a vibration a real one under 20 cm⁻¹ can't be told from an imaginary one."]}}, "run_times": {"this_calculation": ["Our DFT code, PBEsol DFPT Γ-point phonons with their ground state, 2 runs (24 atoms, spin-polarised): 21 min (72 k-points) and 4.2 h (225 k-points) on 16 vCPUs."]}}